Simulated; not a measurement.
{"formula": "Ba5Sn3", "space_group": "I4/mcm", "property": "electric field gradients and quadrupole couplings", "method": {"name": "r²SCAN", "program": "dft", "known_error": "In our tests on 74 crystals, 83 quadrupole couplings of various elements lay typically 10% from the measured ones, and within 25% four times in five, though small ones can be far off."}, "notes": ["The gradients are for atoms at rest. Vzz is the tensor's principal value of largest size. A coupling is the size of eQVzz/h, for the isotope's tabulated quadrupole moment Q (Stone, IAEA, INDC(NDS)-0833, 2021). A site's number counts its element's sites in the structure's order.", "Spin–orbit coupling is left out, which can move the gradients at and beside Sn. In our tests it moved some heavy elements' by next to nothing, and Bi's in Bi₂Se₃ by over half."], "caution": "Some of these results are doubtful; see the notes after them.", "structure": {"cell": {"a": 9.07, "c": 17.177}, "sites": [["Ba", "4c", 0, 0, 0], ["Ba", "16l", 0.1806, 0.6806, 0.1412], ["Sn", "4a", 0, 0, 0.25], ["Sn", "8h", 0.3857, 0.8857, 0]], "relaxed_in": "r²SCAN", "starting_structure": "a calculated one from the Materials Project"}, "values": {"sites": {"Ba1": {"Vzz_1e21_V_per_m2": 12.2, "asymmetry": 0.0, "Vzz_axis": "along c", "isotope": "137Ba", "quadrupole_coupling_size_MHz": 69.5, "highest_NQR_line_MHz": 34.7}, "Ba2": {"Vzz_1e21_V_per_m2": 7.36, "asymmetry": 0.34, "Vzz_axis": "towards a neighbouring Sn", "isotope": "137Ba", "quadrupole_coupling_size_MHz": 42.0, "highest_NQR_line_MHz": 21.4}, "Sn1": {"Vzz_1e21_V_per_m2": 0.26, "asymmetry": 0.0}, "Sn2": {"Vzz_1e21_V_per_m2": 17.6, "asymmetry": 0.17}}}, "ground_state": {"method": "r²SCAN", "program": "dft", "energy_above_hull_meV_per_atom": 16, "magnetic_order": "none"}, "notes_on_the_results": {"notes": ["At Sn1 and Sn2, a coarser mesh of k-points may change the gradient by up to a quarter, or by 0.04 × 10²¹ V/m² where it is small."]}, "run_times": {"this_property": ["r²SCAN single point with electric field gradients, 2 runs (16 atoms): 10 s (147 k-points) and 13 s (245 k-points) on 16 vCPUs."]}}